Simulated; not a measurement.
{"defect": "interstitial O", "place": "7.2 Å into the Si₀.₂₅Ge₀.₇₅ from interface 1, relaxed Si₀.₂₅Ge₀.₇₅(001) under SiO₂", "stack": "SiO₂ on relaxed Si₀.₂₅Ge₀.₇₅(001)", "series": ["interstitial O in a stack of SiO₂ on relaxed Si₀.₂₅Ge₀.₇₅(001), by its depth at interface 1, relaxed Si₀.₂₅Ge₀.₇₅(001) under SiO₂"], "model": "The clean cell has 212 atoms and is 11.2 × 11.2 Å in the plane. It repeats 18 Å of Si₀.₂₅Ge₀.₇₅ and 12 Å of amorphous SiO₂, with no vacuum. In the plane the Si₀.₂₅Ge₀.₇₅ has r²SCAN's lattice constant (a = 5.611 Å). The alloy is ordered, but its atoms that bond to the film's anions are all Si, and those that bear H are Ge. Its band edges are those of a 16-atom cell of another order, which in r²SCAN lay within 0.06 eV (about 10% of the gap) of the mean of six random 64-atom ones. The film is one small, fully bonded network of about 2.2 g/cm³, which stands in for the glass. The channel's atoms with one, two and three bonds to O number 5, 2 and 1 at interface 1, and 4, 3 and 2 at interface 2. The cell has the bonds of a model of SiO₂ on relaxed Si₀.₅Ge₀.₅(001). That is one of 48 networks that were annealed by switching bonds under a model of springs, with four H atoms on chosen sorts of site. The learned potential PET-MAD relaxed the lowest, and r²SCAN chose among eight for a low energy, a clean gap, a small field in the channel and a usual density. The cell was aged until 47 anneals and pushes with PET-MAD proposed nothing that r²SCAN put 0.01 eV lower. r²SCAN then relaxed its atoms and its period. A real interface has many local structures, and this is only one. The alloy's order has two planes of pure Ge and two of half Ge in turn, which a trend with depth will follow.", "method": "Plane-wave PAW DFT in our DFT code, with waves that fade out about a cutoff of 510 eV and end at 561, the one k-point (¼, ¼, ¼) and 0.01 eV of Gaussian smearing. The meta-GGA r²SCAN and the screened hybrid HSE06 each relaxed all the atoms, at a fixed lattice. The learned potential PET-MAD, which knows no charge, relaxed 68 starts near this site and proposed 25 forms. Rough neutral single points, and then the relaxed states' orbitals, suggested which charges could be stable with the Fermi level between about -0.3 and 1.1 eV on HSE06's scale below. No charge past ±4 was tried, nor past ±2 in a cell that differs from the clean one only by an O atom or an added H. r²SCAN relaxed the likeliest forms, and some that were built by rule, with the charge +1, 0, −1 or −2. In each charge that it held, it also relaxed any new form among the lowest two that another learned potential found from those forms and 32 or more distortions. That search had two rounds, whose starts and forms are counted together, repeats included. The second had more and other distortions, and handed up to twice as many forms to r²SCAN. HSE06 relaxed the lowest of them and further starts, with the charge +1 or 0. Each charge's lowest state was then solved again, in every functional, with a free spin and a search for lower electronic states. A charge counts only if it stays at the defect. Its periodic images are removed by this study's own solution of Komsa and Pasquarello's model, with a Gaussian charge and a fitted dipole between layers of calculated permittivity, lined up at the far atoms. As a check, HSE06 relaxed each state again in a cell of twice the area, without that search. A layer's band edges are calculated apart, in the same functional on a k-mesh, and lined up by the potential at its inner atoms. They are the bulk material's, and lack a thin layer's confinement, though a monolayer's are those of the lone sheet. A crystal's have r²SCAN's shift from spin–orbit coupling, which nothing else has, and a glass's lie in the tails of its bands. No energy has vibrations or temperature.", "known_errors": "Against 10 measured levels of dangling bonds at Si and SiC under SiO₂, HSE06 was 0.58 eV off on average (28% of the gap). That failed our check, as it did no better between like cases than predicting no change. On Si its +1/0 levels were on average 0.31 eV too low (28%), and its 0/−1 levels 0.13 eV too high (12%). On SiC those of a C adatom over a second-layer C, which may not be the measured centre, were 2.01 eV too high (62%). Against 46 measured levels of main-group defects in bulk crystals, placed in the middle of such stacks' channels, HSE06 gave a value for 43, and was 0.13 eV off on average (7% of the gap). That missed our marks, but beat predicting no change between like cases. Against 24 measured levels of transition metals placed likewise, HSE06 was 0.18 eV off on average (13% of the gap). That passed our check. Against 9 measured levels in insulators, which are less surely assigned, HSE06 gave a value for 7, and was 0.54 eV off on average (8% of the insulator's calculated gap), mostly too low. That missed our marks, but beat predicting no change between like cases. Against 36 measured valence offsets at insulators, HSE06 was 0.73 eV off on average (36% of their size), mostly too low. That missed our marks, but beat predicting no change between like cases. HSE06's isotropic hyperfine couplings were a median of 22% from 9 measured ones. That missed our marks, but beat predicting no change between like cases. This stack's HSE06 barrier for electrons from Si₀.₂₅Ge₀.₇₅ into amorphous SiO₂, as a mean over its interfaces, is 0.81 eV (26%) under one laboratory's measurement. A 4×4 k-mesh moved r²SCAN's formation energies of seven defects by up to 0.03 eV (about 1%) in a stack on Si that is 12 Å wide, and a Si vacancy's by 0.18 eV (about 5%) in one of 11 Å. The search for forms had one round unless the method says two, and it can miss a lower one, above all in a glass. After one round, a harder search put some charge over 0.1 eV lower in r²SCAN in 18 of 70 random defects, by 0.55 eV on average (19% of those formation energies) and up to 1.3. After two, a third round did so in 8 of 50 others, by 0.47 eV on average (23% of those formation energies) and up to 1.0. A state with fewer than two unpaired electrons had our DFT code's light search for lower electronic states, and its standard one lowered none of 180 such states. In 139 defects, VASP's r²SCAN levels on the same structures differed by 0.02 eV on average (0.8% of the first layer's HSE06 gap).", "notes": ["A cell of twice the area moves HSE06's energy of charge 0 by -0.17 eV, so the values aren't converged to better than that.", "None of the other charges that were tried gave HSE06 a deep level in that range. This cell can't show a shallow level."], "conventions": "Edges, levels and orbitals count from each functional's own valence edge of Si₀.₂₅Ge₀.₇₅, where that layer comes nearest to the defect. A formation energy has the Fermi level there, and exchanges atoms with O₂ molecules. Atoms keep their numbers in the clean stack. The near atoms' places count from the defect's centre, with z across the layers. Each is at its periodic image nearest that, so a bond may cross the cell's edge. An IAO charge is an atom's charge in our DFT code's intrinsic atomic orbitals.", "band_edges_eV": {"HSE06": {"Si₀.₂₅Ge₀.₇₅": {"valence": 0.0, "conduction": 0.83}, "amorphous SiO₂": {"valence": -4.37, "conduction": 3.11}}, "HISS": {"Si₀.₂₅Ge₀.₇₅": {"valence": 0.0, "conduction": 1.11}, "amorphous SiO₂": {"valence": -4.93, "conduction": 3.61}}, "TASK": {"Si₀.₂₅Ge₀.₇₅": {"valence": 0.0, "conduction": 0.82}, "amorphous SiO₂": {"valence": -4.11, "conduction": 4.38}}, "r²SCAN": {"Si₀.₂₅Ge₀.₇₅": {"valence": 0.0, "conduction": 0.48}, "amorphous SiO₂": {"valence": -3.74, "conduction": 2.63}}, "G₀W₀ from HSE06, in the bulk crystal, on HSE06's scale, with no like correction to the defect's levels": {"known_error": "G₀W₀'s edges aren't shown to be better than the hybrids'. It has no vertex terms or vibrations, its gap of Si is 1.41 eV, or 26% over the 1.12 measured at room temperature, and a start from r²SCAN made seven crystals' gaps 6 to 15% narrower.", "Si₀.₂₅Ge₀.₇₅": {"valence": -0.53, "conduction": 0.48}}}, "lowest held charges as the Fermi level rises through the gap of Si₀.₂₅Ge₀.₇₅": {"HSE06": ["0"], "HISS": ["0"], "TASK": ["0"], "r²SCAN": ["0"]}, "charge_states": [{"charge": "0", "formation_energy_eV": {"HSE06": -2.8, "HISS": -3.12, "r²SCAN": -2.97}, "in_HSE06": {"net_spin_moment_mu_B": 0, "atoms": [{"atom": "O213", "bonds_angstrom": {"Si68": 1.613, "Si60": 1.613}, "bond_angles_degrees": [172.1], "iao_charge": -0.91}, {"atom": "Si60", "bonds_angstrom": {"O213": 1.613, "Ge67": 2.38, "Ge52": 2.38, "Ge51": 2.384}, "bond_angles_degrees": [101.4, 102.8, 106.9, 114.2, 114.4, 115.2], "iao_charge": 0.63, "iao_charge_in_the_clean_stack": 0.06}, {"atom": "Si68", "bonds_angstrom": {"O213": 1.613, "Ge74": 2.365, "Ge61": 2.367, "Ge79": 2.379}, "bond_angles_degrees": [101.6, 103.3, 106.3, 113.7, 113.9, 116.0], "iao_charge": 0.63, "iao_charge_in_the_clean_stack": 0.06}], "new_bonds_angstrom": {"Si60–O213": 1.61, "Si68–O213": 1.61}, "broken_bonds_angstrom": {"Si60–Si68": 3.22}, "largest_move_of_a_host_atom_angstrom": {"within 5 Å": 0.42, "beyond": 0.16}, "included_correction_for_periodic_images_eV": 0.0, "near_atoms_angstrom": {"O213": [0.0, 0.0, 0.0], "Si68": [1.02, 0.92, 0.85], "Si60": [-0.85, -0.95, -0.99], "Ge74": [-0.48, 2.23, 2.13], "Ge67": [-2.11, -2.25, 0.56], "Ge51": [-2.12, 0.62, -2.26], "Ge79": [2.24, -0.67, 2.13], "Ge61": [2.26, 2.16, -0.73], "Ge52": [0.72, -2.19, -2.27], "Ge83": [-2.01, 0.68, 3.25], "Ge75": [-3.46, -0.74, 1.91], "Ge57": [-3.41, 2.06, -0.75], "Ge65": [-1.97, 3.53, 0.65], "Ge84": [0.7, -2.07, 3.47], "Ge76": [-0.62, -3.55, 2.03], "Ge50": [0.74, 3.48, -2.13], "Ge71": [3.57, -2.09, 0.62]}}, "change of HSE06's formation energy in a cell of twice the area, eV": -0.17, "higher_forms_without_the_electronic_search": {"r²SCAN": [{"eV_higher": 0.84, "net_spin_moment_mu_B": 0, "new_bonds_angstrom": {"Ge83–O213": 1.8, "Si92–O213": 1.63}, "broken_bonds_angstrom": {"Ge83–Si92": 3.19}}, {"eV_higher": 1.87, "net_spin_moment_mu_B": 0, "new_bonds_angstrom": {"Ge83–O213": 1.81, "Si92–H107": 1.49, "Ge100–O213": 1.88}, "broken_bonds_angstrom": {"Ge83–Si92": 3.9, "Ge100–H107": 3.33}}, {"eV_higher": 2.06, "net_spin_moment_mu_B": 0, "new_bonds_angstrom": {"Ge74–O213": 1.78, "Ge83–O213": 1.78}, "broken_bonds_angstrom": {"Ge74–Ge83": 3.28}}, {"eV_higher": 2.1, "net_spin_moment_mu_B": 0, "new_bonds_angstrom": {"Ge75–O213": 1.78, "Ge83–O213": 1.78}, "broken_bonds_angstrom": {"Ge75–Ge83": 3.22}}]}}], "to_add_to_HSE06's_formation_energies_eV": {"with O from amorphous SiO₂ that is in equilibrium with the element Si": 4.29}, "charges_tried_and_not_held": {"HSE06": {"+1": "a hole lay in the stack's own filled states, wholly or in part"}, "r²SCAN": {"+1": "a hole lay in the stack's own filled states, wholly or in part"}}, "agreement_of_the_functionals": {"formation_energies_of_one_sign": "1 of 1"}, "run_times": ["r²SCAN relaxation in our DFT code (212 atoms): 55 s on 16 vCPUs (AMD EPYC).", "search of the defect's forms with the learned potential PET-MAD, 2 runs (213 atoms): 316 to 331 s each on 16 vCPUs (AMD EPYC).", "r²SCAN single point with a search for lower states in our DFT code (212 atoms): 140 s on 16 vCPUs (AMD EPYC).", "r²SCAN rough single points on the proposed forms in our DFT code, 7 runs (213 atoms): 55 to 156 s each on 16 vCPUs (AMD EPYC 9755, Intel Xeon 6975P-C).", "r²SCAN relaxation in our DFT code, 20 runs (212 to 213 atoms): 12 to 29 s each on one H100.", "relaxations with a learned potential, and not DFT, 2 runs (213 atoms): 4 to 8 s each on one shared H100.", "r²SCAN single point with a search for lower states in our DFT code (213 atoms): 14 s on one H100.", "HSE06 relaxation in our DFT code (212 atoms): 328 s on 16 vCPUs (AMD EPYC).", "HSE06 single point with a search for lower states in our DFT code (212 atoms): 38 s on one H200.", "HSE06 relaxation in our DFT code, 3 runs (213 to 425 atoms): 18 to 35 s each on one H100.", "HSE06 single point with a search for lower states in our DFT code (213 atoms): 38 s on one H100.", "HISS single point with a search for lower states in our DFT code, 2 runs (212 to 213 atoms): 52 to 64 s each on one H100.", "TASK single point with a search for lower states in our DFT code (213 atoms): 15 s on one H100.", "TASK single point with a search for lower states in our DFT code (212 atoms): 139 s on 16 vCPUs (AMD EPYC).", "HSE06 relaxation in our DFT code (424 atoms): 44 s on one H200."]}